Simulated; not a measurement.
{"formula": "Sr2LaIrO6", "space_group": "R-3", "property": "shifts of the vibrations at Γ with pressure", "method": {"name": "harmonic modes at Γ, from force constants by displacements in r²SCAN, in cells with 2% less and more volume, with the shape and atoms relaxed, in the same magnetic order", "program": "The DFT code, with our own scripts for the modes and their slopes", "known_error": "In our only test on a metal, Sb, the slope was nearly twice the measured one, while in 14 insulators without moments, half of 62 measured slopes, all under 10 cm⁻¹ per GPa, were met within 0.4."}, "notes": ["A Grüneisen parameter is −d ln ν/d ln V, and a slope is that times the frequency over the bulk modulus, both at zero pressure and 0 K.", "In our tests, two codes' Grüneisen parameters differed by up to 0.15 for lines above 170 cm⁻¹, and mostly by up to 0.4 for those from 90 to 150, and none under 90 was compared. For a line near 90 cm⁻¹ that pressure softens fast, they were −5.9 and −4.4.", "In our tests on 20 non-magnetic metals in r²SCAN, 1.5 times the k-points along each axis changed the highest line's Grüneisen parameter by 3% or less in 18, and by 10 and 14% in the other two.", "The k-points can move a metal's low modes far: in our tests a denser mesh raised one by half in one metal, and made a large imaginary one real in another.", "The values leave out spin–orbit coupling.", "The remaining notes are on the crystal's structure and ground state.", "Without a U, r²SCAN can turn an insulating oxide or halide with moments into a metal.", "The magnetic orders were compared without spin–orbit coupling, which is strong on Ir, and can change which is lowest.", "r²SCAN can give a metal moments that are too large, or that the real one lacks, and can choose the wrong order."], "caution": "Some of these results are doubtful; see the notes after them.", "structure": {"cell": {"a": 6.058, "c": 13.977}, "sites": [["Sr", "6c", 0, 0, 0.2637], ["La", "3a", 0, 0, 0], ["Ir", "3b", 0, 0, 0.5], ["O", "18f", 0.0402, 0.4351, 0.2467]], "relaxed_in": "r²SCAN", "starting_structure": "a calculated one, made by putting other elements into a structure from the Materials Project or the Crystallography Open Database and relaxing it with the learned potential PET-OMat"}, "values": {"highest_mode_slope_cm-1_per_GPa": 6.5, "highest_mode_gruneisen_parameter": 1.13, "least_gruneisen_parameter_of_modes_from_50_cm-1": 0.01, "modes": [{"frequency_cm-1": 101, "symmetry": "Eg", "allowed_in": "Raman", "gruneisen_parameter": 0.3, "slope_cm-1_per_GPa": 0.2, "kinetic_energy_and_motion": "O 56%, Sr 44%; turns IrO₆ groups"}, {"frequency_cm-1": 107, "symmetry": "Ag", "allowed_in": "Raman", "gruneisen_parameter": 1.9, "slope_cm-1_per_GPa": 1.6, "kinetic_energy_and_motion": "Sr 99%"}, {"frequency_cm-1": 109, "symmetry": "Au", "allowed_in": "infrared", "gruneisen_parameter": 1.9, "slope_cm-1_per_GPa": 1.7, "kinetic_energy_and_motion": "Sr 69%"}, {"frequency_cm-1": 136, "symmetry": "Eu", "allowed_in": "infrared", "gruneisen_parameter": 1.7, "slope_cm-1_per_GPa": 1.8, "kinetic_energy_and_motion": "Sr 65%, Ir 21%"}, {"frequency_cm-1": 160, "symmetry": "Au", "allowed_in": "infrared", "gruneisen_parameter": 0.4, "slope_cm-1_per_GPa": 0.5, "kinetic_energy_and_motion": "La 70%"}, {"frequency_cm-1": 170, "symmetry": "Eg", "allowed_in": "Raman", "gruneisen_parameter": 1.71, "slope_cm-1_per_GPa": 2.3, "kinetic_energy_and_motion": "Sr 56%, O 44%"}, {"frequency_cm-1": 181, "symmetry": "Eu", "allowed_in": "infrared", "gruneisen_parameter": 1.61, "slope_cm-1_per_GPa": 2.3, "kinetic_energy_and_motion": "La 68%, Ir 17%"}, {"frequency_cm-1": 259, "symmetry": "Ag", "allowed_in": "Raman", "gruneisen_parameter": 2.39, "slope_cm-1_per_GPa": 4.8, "kinetic_energy_and_motion": "O 100%; turns IrO₆ groups"}, {"frequency_cm-1": 272, "symmetry": "Eu", "allowed_in": "infrared", "gruneisen_parameter": 0.27, "slope_cm-1_per_GPa": 0.6, "kinetic_energy_and_motion": "O 95%; bends IrO₆ groups"}, {"frequency_cm-1": 313, "symmetry": "Au", "allowed_in": "infrared", "gruneisen_parameter": 0.25, "slope_cm-1_per_GPa": 0.6, "kinetic_energy_and_motion": "O 71%, Ir 27%; bends IrO₆ groups"}, {"frequency_cm-1": 329, "symmetry": "Ag", "allowed_in": "Raman", "gruneisen_parameter": 0.01, "slope_cm-1_per_GPa": 0.0, "kinetic_energy_and_motion": "O 99%; bends IrO₆ groups"}, {"frequency_cm-1": 335, "symmetry": "Au", "allowed_in": "infrared", "gruneisen_parameter": 1.29, "slope_cm-1_per_GPa": 3.4, "kinetic_energy_and_motion": "O 94%; bends IrO₆ groups"}, {"frequency_cm-1": 352, "symmetry": "Eu", "allowed_in": "infrared", "gruneisen_parameter": 0.9, "slope_cm-1_per_GPa": 2.5, "kinetic_energy_and_motion": "O 76%, Ir 22%; bends IrO₆ groups"}, {"frequency_cm-1": 372, "symmetry": "Eg", "allowed_in": "Raman", "gruneisen_parameter": 1.02, "slope_cm-1_per_GPa": 3.0, "kinetic_energy_and_motion": "O 100%; bends IrO₆ groups"}, {"frequency_cm-1": 504, "symmetry": "Eg", "allowed_in": "Raman", "gruneisen_parameter": 2.36, "slope_cm-1_per_GPa": 9.3, "kinetic_energy_and_motion": "O 100%; stretches Ir–O antisymmetrically"}, {"frequency_cm-1": 512, "symmetry": "Au", "allowed_in": "infrared", "gruneisen_parameter": 1.7, "slope_cm-1_per_GPa": 6.8, "kinetic_energy_and_motion": "O 92%; stretches Ir–O antisymmetrically"}, {"frequency_cm-1": 534, "symmetry": "Eu", "allowed_in": "infrared", "gruneisen_parameter": 1.74, "slope_cm-1_per_GPa": 7.3, "kinetic_energy_and_motion": "O 93%; stretches Ir–O antisymmetrically"}, {"frequency_cm-1": 729, "symmetry": "Ag", "allowed_in": "Raman", "gruneisen_parameter": 1.13, "slope_cm-1_per_GPa": 6.5, "kinetic_energy_and_motion": "O 100%; stretches Ir–O symmetrically"}], "bulk_modulus_GPa": 128, "percent_change_of_axes_for_1_percent_of_volume": {"a": 0.26, "c": 0.47}}, "ground_state": {"method": "r²SCAN", "program": "dft", "energy_above_hull_meV_per_atom": 40, "magnetic_order": "ferromagnetic"}, "notes_on_the_results": {"notes": ["If it's really a metal, free electrons largely hide the infrared lines.", "A separate calculation of its harmonic spectrum, by frozen waves, found no imaginary mode at its own wavevectors.", "The remaining notes are on the crystal's structure and ground state.", "Another structure of this formula, one built by analogy with a form of Sr₂CeIrO₆, in space group P2_1/c, lies 6 meV per atom below the crystal.", "The Ir ions lie on a symmetry axis and, by a rough count from the net moment, may have their d level partly filled. Uniform strains that split it led to no clearly lower state, but no run started from a Jahn–Teller distortion that alternates from ion to ion. So r²SCAN could have missed a gap that needs such a distortion, or an order of the orbitals or charges.", "Spin–orbit coupling takes the ground state's density of states at the Fermi level from 0.17 to 0.20 per eV per atom.", "By the formula's charges, its Ir has four 5d electrons, and in an octahedron spin–orbit coupling usually leaves such an ion with no moment (J = 0). So the real crystal may well have no moments on Ir, and no order of them. In our tests K₂OsBr₆ and Ba₂YIrO₆ kept their moments even with the coupling, though both are really non-magnetic (Warzanowski et al., doi:10.1103/PhysRevB.108.125120, 2023; and Hammerath et al., arXiv:1707.06027, 2017)."]}, "run_times": {"this_property": ["r²SCAN relaxation in a fixed cell, 5 runs (10 atoms, 640 k-points, spin-polarised): from 23 s (2 steps) to 32 s (4 steps) on 16 vCPUs (AMD EPYC), summing to 2.3 min.", "r²SCAN finite-difference Γ-point phonons with their ground state, 3 runs (10 atoms, 640 k-points, spin-polarised): 12 to 19 min each on 16 vCPUs (Intel Xeon), summing to 47 min.", "Together these used 13 vCPU-hours."]}}